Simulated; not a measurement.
{"material": "amorphous SiO₂/largely crystalline HfO₂ with an oxide layer of 50% Dy and 50% Li", "family": "dipole layers between amorphous silica and largely crystalline hafnia", "design": {"dopant": "Li", "codopant": "Dy", "share": 50}, "added_cations_1e14_per_cm2": {"Dy": 3.63, "Li": 3.63}, "method": "Learned potentials made this structure. NEP89 quenched the two films, and PET-MAD relaxed them, and then, with every mass set to 25 u, melted the middle of the stack at 5000 K, held it at 3200 K for 4.5 ps, cooled it to 1400 K in 9 ps and then to 100 K, and relaxed it. r²SCAN in our DFT code at 500 eV (PAW, Γ point, dipole correction) then relaxed it for up to 12 steps, towards 0.12 eV/Å. Atoms tagged 0 stayed where the potentials put them, and those tagged 2 moved as one body. The undoped stacks' and crystalline oxides' values were calculated beforehand in our DFT code, with the same PAW files. A threshold shift is the vacuum step of a blank, which is the same stack with a layer of HfO₂, less this stack's. The learned potential is poor for open 4f shells, so it melted Y in place of Dy, and only the DFT relaxation tells the two apart. There Dy is trivalent, with its 4f electrons held in the core, so their levels are left out of the gap.", "check_against_measurements": "This method missed its check: for six elements, differences between mean shifts were 0.32 V off, where 0.25 was allowed and predicting no change gives 0.44. That supports a large change's direction, and not its size. The other quantities are unchecked. Measured with Dy alone, in other stacks: about −0.25 V from a 1 nm cap, of which an unknown share reached the interface (Van Elshocht et al., Journal of Vacuum Science and Technology B 27, 209, 2009). No measured shift was compared for Li.", "limits": "There is no silicon channel, gate metal or fixed charge, and the layer was put at the interface by hand. The potentials have no explicit long-range electrostatics. PET-MAD's energies favour large dipoles more than r²SCAN's do, so it probably exaggerates differences between layers. The slab's free faces can set its gap. The melt's height is fixed by an assumed volume for each oxide, which the added thickness mostly repeats.", "note": "This is one small glass. Its step scatters from glass to glass by 0.6 to 1.2 V, depending on the layer, so only the mean of many is a prediction. A state's shares are as our DFT code divides it among the atoms, and another division would give other shares.", "caution": "Some of these results are doubtful; see the notes after them.", "zero_of_the_shifts": "The blank only adds HfO₂ to HfO₂, which should shift nothing, yet its vacuum step lies 0.26 ± 0.05 V from that of the stack with no layer, for an unknown cause. So the zero of these shifts is unsure by about that much, and those from the blank were mostly more negative than the measured ones.", "threshold_shift_of_all_cells_V": {"mean": -0.614, "standard_error": 0.071, "cells": 128, "mean_from_the_stack_with_no_layer": -0.349}, "r2SCAN": {"vacuum_step_hafnia_less_silica_eV": -0.478, "slab_gap_eV": 4.458, "highest_filled_state_shares": {"O": 0.94, "Si": 0.0, "Hf": 0.04, "Li": 0.01, "Dy": 0.0}, "lowest_empty_state_shares": {"O": 0.66, "Si": 0.18, "Hf": 0.05, "Li": 0.04, "Dy": 0.06}, "threshold_shift_V": -0.861, "largest_force_left_eV_per_angstrom": 0.108, "dopants": {"Dy": {"effective_coordination_number": 5.86, "oxygen_bond_angstrom": 2.283, "share_of_its_oxygens_on_Si": 0.48, "share_of_its_oxygens_on_Hf": 0.83}, "Li": {"effective_coordination_number": 2.85, "oxygen_bond_angstrom": 1.954, "share_of_its_oxygens_on_Si": 0.5, "share_of_its_oxygens_on_Hf": 0.67}}, "Si_O_Si_bridges": 41, "oxygens_on_one_Si": 14, "O_O_bonds": 0}, "structure_from_the_learned_potentials": {"cell_angstrom": [10.5, 10.5, 29.0], "elements": "O Si O O O O Si O O O Si O O O Si O O Si O Si O Si O O O Si O Si Si O Si Si O O O O Si O O O O O Si O O O O O Si Si Si Si O O O O O O O O Si O O Si Si Si O O Si O Si O Hf O O O Hf Hf Hf O O O Hf Hf O O O Hf Hf O O Hf O O O O Hf O O Hf Hf Hf O O O O O O Hf O Hf O O O O O Hf O Hf Hf O Hf O Hf O O O O O O Hf O Hf O O O O O Hf Hf O O O O O Li Dy Li O Li Dy O O Li Dy Dy O O O O", "tags": "1010111101100101101110101000101111011100001000010010101001000001011011002222222111221221121211111221122211222111212121212121212122112212121112111111111111111111", "positions_angstrom": [[7.163, 7.873, 17.58], [9.276, 6.598, 9.158], [2.83, 8.339, 11.502], [2.996, 5.014, 5.441], [7.729, 2.138, 11.689], [8.119, 6.991, 12.986], [0.362, 4.006, 12.578], [0.477, 10.226, 13.232], [1.563, 6.036, 7.172], [8.676, 6.316, 10.596], [0.018, 9.839, 11.702], [9.256, 2.443, 7.726], [2.486, 1.594, 9.166], [7.435, 8.83, 14.578], [8.118, 1.306, 7.615], [9.216, 0.113, 10.993], [4.142, 2.666, 14.839], [5.619, 5.34, 8.712], [3.964, 0.146, 11.69], [2.9, 9.744, 10.764], [9.552, 3.279, 13.154], [3.418, 9.474, 7.695], [5.506, 0.56, 13.654], [8.483, 7.932, 8.64], [5.627, 8.598, 12.675], [4.455, 5.193, 6.144], [5.246, 6.572, 5.782], [1.819, 4.564, 6.509], [6.767, 7.718, 13.616], [4.248, 5.209, 7.802], [5.441, 10.192, 12.29], [1.812, 2.956, 9.962], [3.431, 5.502, 14.789], [1.406, 4.176, 13.795], [0.328, 7.123, 9.105], [3.16, 5.889, 11.876], [1.415, 10.205, 14.606], [3.122, 3.869, 10.2], [0.644, 3.569, 9.013], [4.739, 2.2, 7.858], [10.146, 8.079, 6.731], [4.772, 8.794, 7.12], [9.359, 6.8, 11.98], [6.522, 4.073, 8.193], [7.016, 1.912, 6.581], [3.622, 9.763, 9.298], [6.17, 6.789, 8.24], [10.175, 8.211, 11.766], [5.922, 2.996, 7.102], [5.887, 7.631, 6.867], [7.765, 0.88, 10.645], [8.675, 8.676, 7.214], [5.502, 9.844, 16.238], [8.685, 10.321, 7.263], [1.31, 10.226, 10.763], [0.257, 4.085, 6.406], [2.465, 3.141, 7.03], [1.04, 3.023, 11.433], [2.119, 8.528, 7.548], [7.323, 1.287, 9.03], [10.026, 3.853, 7.859], [3.101, 0.407, 6.962], [5.366, 3.873, 5.842], [4.066, 4.743, 11.236], [0.922, 7.451, 7.611], [8.096, 2.548, 13.233], [6.558, 10.429, 11.149], [9.201, 5.213, 8.26], [1.811, 5.414, 14.798], [5.276, 5.316, 10.272], [3.167, 1.871, 7.71], [7.318, 8.254, 6.377], [9.724, 2.347, 22.029], [8.369, 9.351, 23.49], [3.119, 5.847, 23.499], [8.369, 5.846, 23.491], [9.737, 5.846, 22.022], [7.068, 4.094, 23.128], [9.737, 9.348, 22.021], [1.94, 6.098, 19.002], [6.248, 1.74, 16.22], [4.266, 9.372, 19.845], [1.822, 7.597, 23.129], [7.074, 7.598, 23.121], [9.686, 5.784, 19.843], [8.311, 0.611, 21.539], [5.919, 2.349, 23.557], [8.081, 0.481, 19.412], [3.226, 7.583, 19.382], [3.061, 4.089, 21.548], [1.186, 4.945, 16.233], [1.814, 0.599, 23.136], [6.887, 3.291, 18.343], [7.153, 5.888, 19.336], [9.181, 4.372, 17.585], [5.705, 6.554, 13.984], [0.141, 9.617, 17.816], [0.667, 2.347, 23.559], [5.59, 4.095, 21.744], [4.161, 0.7, 15.32], [3.017, 4.295, 19.428], [4.485, 5.847, 22.027], [0.341, 4.095, 21.746], [5.929, 5.852, 23.549], [8.27, 1.384, 14.385], [4.463, 7.601, 17.884], [3.073, 7.599, 21.545], [5.589, 0.601, 21.745], [4.472, 2.348, 22.036], [4.088, 2.406, 19.824], [5.732, 9.116, 18.185], [1.811, 8.986, 18.774], [5.93, 9.346, 23.551], [0.985, 0.913, 17.996], [5.6, 7.599, 21.733], [0.538, 9.465, 15.77], [7.068, 0.6, 23.128], [3.749, 3.767, 17.645], [4.484, 9.349, 22.029], [7.364, 0.04, 15.647], [3.11, 2.35, 23.517], [0.287, 5.545, 18.046], [8.312, 4.088, 21.54], [5.213, 2.336, 17.985], [0.678, 5.851, 23.553], [1.924, 1.172, 15.103], [3.118, 9.35, 23.501], [8.583, 0.05, 17.324], [0.341, 0.602, 21.746], [3.06, 0.611, 21.55], [5.153, 4.45, 14.451], [9.609, 9.51, 19.673], [1.816, 4.094, 23.135], [8.361, 2.349, 23.508], [3.646, 1.075, 17.299], [0.351, 7.598, 21.736], [7.111, 9.135, 19.745], [8.324, 7.599, 21.535], [8.278, 7.524, 19.209], [8.254, 4.211, 19.432], [6.164, 0.686, 18.743], [0.677, 9.344, 23.552], [1.372, 6.893, 14.354], [10.016, 7.46, 17.697], [4.258, 5.827, 19.967], [1.831, 6.864, 10.961], [1.911, 2.672, 16.793], [0.054, 7.693, 15.441], [2.948, 9.562, 14.429], [4.26, 2.158, 12.859], [3.513, 7.458, 13.425], [1.249, 3.689, 18.682], [9.036, 2.269, 19.863], [5.96, 6.168, 17.625], [7.706, 3.458, 16.186], [2.72, 0.462, 19.333], [10.441, 5.57, 12.189], [7.088, 3.607, 13.938], [4.727, 3.871, 12.415], [6.1, 4.761, 16.155]]}, "structure_after_r2SCAN": {"cell_angstrom": [10.5, 10.5, 29.0], "elements": "O Si O O O O Si O O O Si O O O Si O O Si O Si O Si O O O Si O Si Si O Si Si O O O O Si O O O O O Si O O O O O Si Si Si Si O O O O O O O O Si O O Si Si Si O O Si O Si O Hf O O O Hf Hf Hf O O O Hf Hf O O O Hf Hf O O Hf O O O O Hf O O Hf Hf Hf O O O O O O Hf O Hf O O O O O Hf O Hf Hf O Hf O Hf O O O O O O Hf O Hf O O O O O Hf Hf O O O O O Li Dy Li O Li Dy O O Li Dy Dy O O O O", "tags": "1010111101100101101110101000101111011100001000010010101001000001011011002222222111221221121211111221122211222111212121212121212122112212121112111111111111111111", "positions_angstrom": [[7.002, 7.636, 17.296], [9.276, 6.598, 9.158], [2.812, 8.204, 11.433], [2.996, 5.014, 5.441], [7.686, 2.007, 11.614], [8.133, 6.761, 12.966], [0.357, 3.906, 12.467], [0.382, 10.147, 13.08], [1.563, 6.036, 7.172], [8.615, 6.261, 10.552], [-0.023, 9.72, 11.569], [9.256, 2.443, 7.726], [2.486, 1.594, 9.166], [7.421, 8.676, 14.391], [8.118, 1.306, 7.615], [9.196, -0.004, 10.855], [4.055, 2.473, 14.543], [5.619, 5.34, 8.712], [3.964, -0.0, 11.682], [2.882, 9.625, 10.741], [9.506, 3.228, 12.99], [3.418, 9.474, 7.695], [5.606, 0.341, 13.556], [8.483, 7.932, 8.64], [5.632, 8.391, 12.515], [4.455, 5.193, 6.144], [5.246, 6.572, 5.782], [1.819, 4.564, 6.509], [6.751, 7.521, 13.495], [4.248, 5.209, 7.802], [5.467, 9.998, 12.187], [1.824, 2.942, 9.921], [3.392, 5.381, 14.7], [1.383, 4.046, 13.686], [0.328, 7.123, 9.105], [3.139, 5.774, 11.87], [1.32, 10.046, 14.433], [3.105, 3.898, 10.074], [0.644, 3.569, 9.013], [4.739, 2.2, 7.858], [10.146, 8.079, 6.731], [4.772, 8.794, 7.12], [9.351, 6.673, 11.928], [6.522, 4.073, 8.193], [7.016, 1.912, 6.581], [3.622, 9.763, 9.298], [6.17, 6.789, 8.24], [10.13, 8.096, 11.682], [5.922, 2.996, 7.102], [5.887, 7.631, 6.867], [7.743, 0.763, 10.579], [8.675, 8.676, 7.214], [5.383, 9.635, 15.975], [8.685, 10.321, 7.263], [1.292, 10.086, 10.659], [0.257, 4.085, 6.406], [2.465, 3.141, 7.03], [1.071, 2.908, 11.376], [2.119, 8.528, 7.548], [7.323, 1.287, 9.03], [10.026, 3.853, 7.859], [3.101, 0.407, 6.962], [5.366, 3.873, 5.842], [4.053, 4.683, 11.162], [0.922, 7.451, 7.611], [8.065, 2.489, 13.117], [6.552, 10.268, 11.024], [9.201, 5.213, 8.26], [1.774, 5.296, 14.672], [5.271, 5.334, 10.264], [3.167, 1.871, 7.71], [7.318, 8.254, 6.377], [9.56, 2.119, 21.737], [8.205, 9.122, 23.197], [2.954, 5.618, 23.207], [8.204, 5.618, 23.198], [9.573, 5.617, 21.73], [6.903, 3.866, 22.836], [9.572, 9.12, 21.728], [1.771, 5.894, 18.772], [6.049, 1.542, 15.979], [4.111, 9.145, 19.555], [1.658, 7.368, 22.837], [6.91, 7.369, 22.828], [9.535, 5.582, 19.569], [8.146, 0.382, 21.247], [5.755, 2.121, 23.265], [7.892, 0.286, 19.135], [3.073, 7.369, 19.095], [2.896, 3.861, 21.256], [1.1, 4.797, 16.059], [1.65, 0.37, 22.844], [6.82, 2.953, 18.135], [7.025, 5.633, 19.031], [9.081, 4.131, 17.315], [5.674, 6.39, 13.898], [-0.012, 9.427, 17.58], [0.502, 2.119, 23.266], [5.425, 3.866, 21.452], [4.055, 0.546, 15.112], [2.847, 4.092, 19.165], [4.32, 5.619, 21.734], [0.177, 3.866, 21.454], [5.765, 5.624, 23.257], [8.234, 1.363, 14.303], [4.28, 7.395, 17.567], [2.909, 7.371, 21.252], [5.424, 0.373, 21.452], [4.308, 2.12, 21.743], [3.941, 2.197, 19.554], [5.572, 8.889, 17.898], [1.652, 8.778, 18.512], [5.766, 9.117, 23.258], [0.84, 0.71, 17.729], [5.435, 7.37, 21.44], [0.431, 9.272, 15.549], [6.903, 0.372, 22.836], [3.563, 3.54, 17.379], [4.32, 9.12, 21.736], [7.218, -0.105, 15.388], [2.946, 2.122, 23.225], [0.131, 5.373, 17.807], [8.147, 3.86, 21.248], [5.064, 2.156, 17.749], [0.513, 5.622, 23.261], [1.82, 1.012, 14.898], [2.954, 9.122, 23.208], [8.417, -0.101, 17.066], [0.176, 0.373, 21.453], [2.895, 0.382, 21.258], [5.062, 4.265, 14.304], [9.429, 9.296, 19.39], [1.652, 3.866, 22.843], [8.197, 2.121, 23.216], [3.507, 0.881, 17.05], [0.187, 7.369, 21.444], [6.947, 8.91, 19.455], [8.16, 7.371, 21.243], [8.109, 7.302, 18.924], [8.15, 3.968, 19.165], [5.972, 0.456, 18.472], [0.512, 9.116, 23.26], [1.332, 6.766, 14.21], [9.866, 7.259, 17.395], [4.111, 5.614, 19.666], [1.75, 6.729, 11.023], [1.727, 2.486, 16.576], [-0.054, 7.496, 15.305], [2.849, 9.401, 14.248], [4.254, 1.998, 12.632], [3.514, 7.337, 13.389], [1.083, 3.486, 18.457], [8.94, 2.033, 19.6], [5.813, 5.956, 17.387], [7.604, 3.187, 15.996], [2.585, 0.251, 19.056], [10.481, 5.47, 12.02], [7.034, 3.541, 13.775], [4.714, 3.717, 12.248], [5.946, 4.456, 16.043]]}, "notes_on_the_results": {"known_limit": "Where our DFT code holds a lanthanide's 4f shell in the core, it uses pslibrary's PAW files with an added f projector. That projector was set by agreement with VASP, so a repeat in VASP isn't wholly independent. "}, "run_times": ["melt and quench of 2 cells with the learned potential PET-MAD, 64 runs (160 atoms): 2,082 to 7,195 s each on 4 vCPUs (AMD EPYC, Intel Xeon).", "r²SCAN relaxation in our DFT code, 128 runs (160 atoms): 103 to 866 s each on 16 vCPUs (AMD EPYC, Intel Xeon).", "HSE06 single point in our DFT code, 4 runs (160 atoms): 633 to 886 s each on 16 vCPUs (AMD EPYC, Intel Xeon)."]}